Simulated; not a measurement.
{"formula": "Hf2NiB2", "space_group": "Cmmm", "property": "relaxed structure and formation energy", "method": {"name": "r²SCAN", "program": "dft", "known_error": "On magnetic metals in our tests, it missed measured formation enthalpies by 0.08 eV per atom and volumes by 2% on average. Its competing phases and elements may have used any of our builds. Put on one zero, their energies agreed within 0.13 meV per atom in nine of ten, but about one magnetic run in fifty ended in another state."}, "notes": ["A learned potential took the relaxation's first steps, and DFT finished it. No distortion of lower symmetry was looked for, except any that an order of spins or orbitals brings, so the crystal may be unstable against one.", "The values with spin–orbit coupling rest on a further run, with no atom moved and the spins started along c. All the others leave it out.", "The hull is built from a list of measured and predicted phases of these elements, in the same method. Most of those were relaxed by a learned potential and then loosely by DFT, which in a few left the potential's cell as it was.", "In our tests the cohesive energies of 22 transition metals missed by 0.4 eV per atom on average, and a compound carries its elements' errors in proportion.", "The states at the Fermi level are averaged over about 0.1 eV.", "The formation energy is relative to hcp Hf, ferromagnetic fcc Ni and α-rhombohedral B.", "Our list of phases has no other structure of this formula, so none was compared."], "caution": "Some of these results are doubtful; see the notes after them.", "structure": {"cell": {"a": 3.139, "b": 11.361, "c": 3.458}, "sites": [["Hf", "4i", 0, 0.1344, 0], ["Ni", "2c", 0.5, 0, 0.5], ["B", "4j", 0, 0.2911, 0.5]], "relaxed_in": "r²SCAN", "before_relaxation": {"source": "a calculated one from the Open Quantum Materials Database", "space_group": "Cmmm", "cell": {"a": 3.138, "b": 11.405, "c": 3.477}, "sites": [["Hf", "4i", 0, 0.1349, 0], ["Ni", "2c", 0.5, 0, 0.5], ["B", "4j", 0, 0.2905, 0.5]]}}, "values": {"formation_energy_eV_per_atom": -0.752, "energy_above_hull_meV_per_atom": 90, "cohesive_energy_eV_per_atom": 6.7, "band_gap_eV": 0.0, "states_at_fermi_level_per_eV_per_atom": 0.42, "unenhanced_sommerfeld_coefficient_mJ_per_K2_per_mol_of_atoms": 0.98, "density_g_per_cm3": 11.78, "volume_Å3_per_atom": 12.33, "magnetic_order": "antiferromagnetic", "kind_of_order_is_decided_in_this_method": true, "net_moment_μB_per_formula_unit": 0.0, "formation_energy_with_spin_orbit_eV_per_atom": -0.755, "band_gap_with_spin_orbit_eV": 0.0, "states_at_fermi_level_with_spin_orbit_per_eV_per_atom": 0.42, "dimensions_of_bonding": 3, "is_polar": false, "nearest_neighbours_Å": {"B–B": 1.83, "Ni–B": 2.37, "Hf–B": 2.48}, "neighbours": {"Hf": "6 B at 2.48 Å, 4 Ni at 2.79 Å and 7 Hf at 3.05 to 3.46 Å", "Ni": "2 B at 2.37 Å (180° apart) and 8 Hf at 2.79 Å", "B": "2 B at 1.83 Å (119° apart), 1 Ni at 2.37 Å and 6 Hf at 2.48 Å"}, "shortest_distances_of_other_pairs_Å": {"Ni–Ni": 3.14}, "lowest_mixture_of_other_formulas": [{"formula": "HfB2", "space_group": "P6/mmm", "share_of_atoms": 0.6, "formation_energy_eV_per_atom": -1.07, "structure_is_from": "the Materials Project"}, {"formula": "HfNi", "space_group": "Cmcm", "share_of_atoms": 0.4, "formation_energy_eV_per_atom": -0.5, "structure_is_from": "the Materials Project"}], "energy_above_that_mixture_meV_per_atom": 90}, "notes_on_the_results": {"notes": ["Only some starts reach its moments, and DFT often gives such a metal moments that the real one lacks, so this one's may not be real."]}, "run_times": {"relaxation_and_ground_state": ["The learned potential PET-OMat, first guess at the structure, which DFT may not use (5 atoms): 12 s on 4 vCPUs (AMD EPYC).", "r²SCAN single point, 13 runs: from 8 s (5 atoms, 480 k-points, light settings) to 55 s (10 atoms, 240 k-points, spin-polarised, light settings) on 4 vCPUs (Intel Xeon), summing to 6.0 min.", "r²SCAN single point, 2 runs (10 atoms, spin-polarised): 13 s (288 k-points, light settings) and 48 s (864 k-points) on 16 vCPUs (Intel Xeon).", "r²SCAN relaxation, 6 runs (spin-polarised): from 12 s (5 atoms, 576 k-points, 6 steps) to 44 s (10 atoms, 864 k-points, 5 steps) on 16 vCPUs, summing to 2.3 min.", "r²SCAN single point with band energies (10 atoms, 864 k-points, bands at 497 k-points, spin-polarised): 1.7 min on 16 vCPUs (Intel Xeon).", "r²SCAN single point with density of states (10 atoms, 144 k-points, 1,152-point k-mesh for the density of states, spin-polarised): 14 s on 16 vCPUs (AMD EPYC).", "r²SCAN+SOC single point with density of states (10 atoms, 144 k-points, 1,152-point k-mesh for the density of states): 48 s on 16 vCPUs (AMD EPYC).", "Together these used 2.0 vCPU-hours."]}}